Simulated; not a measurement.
{"material": "amorphous SiO₂/largely crystalline HfO₂ with an oxide layer of 50% Li and 50% Ti", "family": "dipole layers between amorphous silica and largely crystalline hafnia", "design": {"dopant": "Li", "codopant": "Ti", "share": 50}, "added_cations_1e14_per_cm2": {"Li": 3.63, "Ti": 3.63}, "method": "Learned potentials made this structure. NEP89 quenched the two films, and PET-MAD relaxed them, and then, with every mass set to 25 u, melted the middle of the stack at 5000 K, held it at 3200 K for 4.5 ps, cooled it to 1400 K in 9 ps and then to 100 K, and relaxed it. r²SCAN at 500 eV (PAW, Γ point, dipole correction) then relaxed it for up to 12 steps, towards 0.12 eV/Å. Atoms tagged 0 stayed where the potentials put them, and those tagged 2 moved as one body. The undoped stacks' and crystalline oxides' values were calculated beforehand in the DFT code, with the same PAW files. A threshold shift is the vacuum step of a blank, which is the same stack with a layer of HfO₂, less this stack's.", "check_against_measurements": "This method missed its check: for six elements, differences between mean shifts were 0.32 V off, where 0.25 was allowed and predicting no change gives 0.44. That supports a large change's direction, and not its size. The other quantities are unchecked. No measured shift was compared for Li. Measured with Ti alone, in other stacks: about +0.25 V for 1 nm of its oxide (Maeng et al., Applied Physics Letters 96, 082905, 2010).", "limits": "There is no silicon channel, gate metal or fixed charge, and the layer was put at the interface by hand. The potentials have no explicit long-range electrostatics. PET-MAD's energies favour large dipoles more than r²SCAN's do, so it probably exaggerates differences between layers. The slab's free faces can set its gap. The melt's height is fixed by an assumed volume for each oxide, which the added thickness mostly repeats.", "note": "This is one small glass. Its step scatters from glass to glass by 0.6 to 1.2 V, depending on the layer, so only the mean of many is a prediction. A state's shares are as the DFT code divides it among the atoms, and another division would give other shares.", "zero_of_the_shifts": "The blank only adds HfO₂ to HfO₂, which should shift nothing, yet its vacuum step lies 0.26 ± 0.05 V from that of the stack with no layer, for an unknown cause. So the zero of these shifts is unsure by about that much, and those from the blank were mostly more negative than the measured ones.", "threshold_shift_of_all_cells_V": {"mean": -0.652, "standard_error": 0.075, "cells": 128, "mean_from_the_stack_with_no_layer": -0.387}, "r2SCAN": {"vacuum_step_hafnia_less_silica_eV": 0.096, "slab_gap_eV": 2.403, "highest_filled_state_shares": {"Si": 0.0, "O": 0.95, "Hf": 0.05, "Ti": 0.0, "Li": 0.0}, "lowest_empty_state_shares": {"Si": 0.01, "O": 0.21, "Hf": 0.01, "Ti": 0.73, "Li": 0.03}, "threshold_shift_V": -1.256, "largest_force_left_eV_per_angstrom": 0.085, "dopants": {"Li": {"effective_coordination_number": 2.66, "oxygen_bond_angstrom": 1.946, "share_of_its_oxygens_on_Si": 0.4, "share_of_its_oxygens_on_Hf": 0.6}, "Ti": {"effective_coordination_number": 4.18, "oxygen_bond_angstrom": 1.865, "share_of_its_oxygens_on_Si": 0.31, "share_of_its_oxygens_on_Hf": 0.62}}, "Si_O_Si_bridges": 44, "oxygens_on_one_Si": 8, "O_O_bonds": 0}, "structure_from_the_learned_potentials": {"cell_angstrom": [10.5, 10.5, 29.0], "elements": "Si Si O O Si O Si O Si Si O O O O O O Si O O Si O O Si O O O O O Si O O O O Si O O Si Si O O Si O Si Si O O Si Si O O O O O O Si O O O O O O O Si O O Si O Si Si O O Si O O O O O O Hf O Hf O O O Hf O O O O O O O Hf O O Hf O O O Hf O Hf Hf Hf Hf O Hf O Hf Hf O Hf O O O O O Hf O O Hf Hf O O Hf Hf O O O O O O O O O Hf Hf O O O Hf O Hf Hf O Ti Ti Ti Li Li O O O O O Li Ti O O Li O O", "tags": "010100001110000111011110010011111110011000011100010101100011100111101110222111122111211111221222111121221221211221212112212121111211122211211112111111111111111111", "positions_angstrom": [[4.026, 0.804, 6.42], [8.781, 4.591, 10.759], [7.85, 9.579, 5.574], [4.752, 7.189, 12.42], [6.425, 9.243, 6.332], [7.815, 1.216, 8.788], [9.622, 6.257, 6.25], [5.628, 2.714, 9.068], [4.88, 7.997, 11.043], [2.765, 2.562, 11.194], [2.273, 5.976, 11.912], [0.784, 2.546, 5.73], [5.471, 4.987, 5.781], [0.204, 5.222, 5.549], [9.85, 6.064, 7.868], [6.0, 7.581, 9.951], [6.976, 2.159, 9.766], [1.697, 9.931, 9.767], [6.724, 6.075, 7.842], [6.662, 6.212, 9.452], [10.242, 4.576, 10.038], [3.748, 3.678, 10.587], [2.132, 4.77, 12.996], [9.876, 7.841, 5.903], [8.093, 5.905, 5.74], [4.333, 10.28, 14.064], [2.8, 4.302, 5.669], [1.184, 4.244, 7.742], [6.923, 10.152, 11.348], [7.819, 10.043, 12.685], [1.603, 6.263, 9.345], [2.221, 1.84, 9.836], [6.583, 1.252, 11.088], [4.712, 4.003, 9.352], [5.622, 5.125, 10.008], [3.598, 0.368, 7.954], [8.024, 10.09, 8.698], [2.045, 7.006, 10.709], [5.462, 9.48, 11.435], [4.524, 2.376, 6.264], [1.084, 0.961, 6.033], [5.212, 10.276, 5.948], [9.383, 9.387, 6.144], [9.283, 0.269, 12.922], [0.963, 5.148, 14.022], [3.567, 1.582, 12.267], [1.238, 4.073, 6.13], [2.177, 0.593, 8.743], [4.113, 4.438, 7.921], [6.779, 3.166, 13.712], [6.049, 7.687, 5.934], [3.406, 7.85, 10.378], [2.629, 0.649, 5.552], [7.935, 9.573, 10.211], [8.367, 3.268, 13.512], [6.734, 9.429, 7.934], [9.28, 9.691, 7.749], [1.032, 0.646, 7.62], [7.922, 3.361, 10.176], [1.766, 3.399, 12.16], [0.869, 8.02, 11.209], [10.432, 10.447, 5.451], [4.257, 4.004, 6.364], [9.053, 1.855, 12.996], [8.058, 5.961, 10.238], [1.139, 9.616, 11.261], [10.3, 10.436, 11.676], [0.467, 5.274, 8.762], [3.008, 0.438, 13.381], [5.609, 7.354, 14.909], [2.257, 9.848, 12.42], [6.55, 6.152, 6.247], [5.546, 9.761, 22.737], [8.012, 8.341, 21.394], [2.997, 9.884, 22.85], [1.256, 4.49, 16.964], [1.356, 1.444, 17.167], [0.27, 1.207, 20.813], [2.736, 3.049, 17.584], [0.02, 9.912, 22.893], [9.848, 1.338, 22.54], [6.637, 4.543, 16.965], [0.285, 8.191, 20.786], [1.573, 6.237, 19.016], [9.615, 4.675, 22.407], [7.131, 9.735, 15.469], [4.138, 3.13, 19.085], [6.983, 6.112, 19.2], [1.486, 3.096, 19.172], [0.284, 4.761, 20.8], [3.108, 6.542, 22.778], [8.036, 4.49, 21.223], [5.315, 1.437, 18.781], [0.612, 3.001, 22.687], [8.481, 6.367, 22.868], [6.768, 9.946, 21.167], [9.868, 10.142, 14.291], [6.48, 10.134, 19.127], [5.406, 5.011, 20.763], [4.941, 8.46, 18.629], [5.576, 1.285, 20.931], [7.793, 10.049, 17.478], [4.251, 8.224, 22.288], [1.941, 2.997, 21.161], [8.09, 6.688, 17.548], [2.764, 8.251, 20.874], [1.653, 9.947, 21.244], [9.148, 4.761, 17.308], [4.303, 1.038, 22.541], [0.086, 4.685, 18.756], [4.506, 9.404, 16.699], [9.673, 8.017, 22.445], [0.421, 6.427, 22.749], [5.476, 8.219, 20.609], [2.842, 4.789, 20.933], [6.739, 1.364, 17.216], [5.829, 1.728, 23.549], [5.426, 4.78, 18.66], [4.378, 6.547, 18.392], [8.699, 2.947, 23.249], [6.977, 6.316, 21.35], [0.46, 8.053, 18.364], [8.087, 0.857, 21.819], [8.999, 0.093, 19.126], [4.371, 4.925, 22.442], [7.901, 3.015, 17.508], [2.617, 8.253, 17.903], [0.725, 6.921, 16.598], [3.973, 10.254, 19.114], [3.527, 3.002, 22.612], [1.908, 1.029, 14.428], [9.21, 8.55, 17.382], [3.872, 4.597, 16.945], [5.6, 6.754, 22.725], [2.781, 1.133, 21.02], [1.734, 6.451, 21.18], [10.175, 5.275, 15.542], [8.729, 6.623, 15.519], [6.059, 4.28, 23.229], [1.167, 10.057, 19.023], [2.717, 10.298, 17.518], [3.929, 1.469, 17.168], [2.68, 6.285, 17.135], [6.888, 2.794, 22.309], [6.678, 8.187, 17.573], [4.251, 6.529, 14.033], [5.456, 9.202, 15.194], [0.431, 0.559, 15.62], [5.604, 2.122, 12.724], [5.953, 3.943, 15.244], [6.696, 3.047, 19.092], [9.087, 3.643, 14.925], [3.622, 4.763, 13.732], [8.822, 4.396, 12.36], [2.978, 7.08, 15.171], [1.363, 8.039, 15.183], [10.329, 1.138, 18.748], [1.149, 9.58, 16.239], [9.477, 2.829, 18.839], [8.615, 8.5, 15.01], [9.406, 0.978, 16.787], [9.599, 6.589, 18.932]]}, "structure_after_r2SCAN": {"cell_angstrom": [10.5, 10.5, 29.0], "elements": "Si Si O O Si O Si O Si Si O O O O O O Si O O Si O O Si O O O O O Si O O O O Si O O Si Si O O Si O Si Si O O Si Si O O O O O O Si O O O O O O O Si O O Si O Si Si O O Si O O O O O O Hf O Hf O O O Hf O O O O O O O Hf O O Hf O O O Hf O Hf Hf Hf Hf O Hf O Hf Hf O Hf O O O O O Hf O O Hf Hf O O Hf Hf O O O O O O O O O Hf Hf O O O Hf O Hf Hf O Ti Ti Ti Li Li O O O O O Li Ti O O Li O O", "tags": "010100001110000111011110010011111110011000011100010101100011100111101110222111122111211111221222111121221221211221212112212121111211122211211112111111111111111111", "positions_angstrom": [[4.026, 0.804, 6.42], [8.805, 4.598, 10.758], [7.85, 9.579, 5.574], [4.815, 7.217, 12.306], [6.425, 9.243, 6.332], [7.815, 1.216, 8.788], [9.622, 6.257, 6.25], [5.628, 2.714, 9.068], [4.908, 8.044, 10.946], [2.793, 2.554, 11.138], [2.397, 5.929, 11.742], [0.784, 2.546, 5.73], [5.471, 4.987, 5.781], [0.204, 5.222, 5.549], [9.85, 6.064, 7.868], [6.043, 7.607, 9.888], [6.991, 2.18, 9.758], [1.721, 9.907, 9.734], [6.724, 6.075, 7.842], [6.688, 6.217, 9.448], [10.271, 4.582, 10.047], [3.737, 3.694, 10.536], [2.258, 4.767, 12.865], [9.876, 7.841, 5.903], [8.093, 5.905, 5.74], [4.477, 10.292, 13.913], [2.8, 4.302, 5.669], [1.184, 4.244, 7.742], [6.946, 10.187, 11.328], [7.859, 10.064, 12.648], [1.601, 6.305, 9.264], [2.199, 1.844, 9.803], [6.62, 1.29, 11.089], [4.732, 4.017, 9.342], [5.636, 5.141, 10.006], [3.598, 0.368, 7.954], [8.024, 10.09, 8.698], [2.101, 7.017, 10.621], [5.477, 9.528, 11.34], [4.524, 2.376, 6.264], [1.084, 0.961, 6.033], [5.212, 10.276, 5.948], [9.383, 9.387, 6.144], [9.337, 0.279, 12.854], [1.091, 5.205, 13.86], [3.663, 1.568, 12.133], [1.238, 4.073, 6.13], [2.177, 0.593, 8.743], [4.113, 4.438, 7.921], [6.844, 3.17, 13.705], [6.049, 7.687, 5.934], [3.446, 7.881, 10.266], [2.629, 0.649, 5.552], [7.955, 9.578, 10.204], [8.427, 3.258, 13.495], [6.734, 9.429, 7.934], [9.28, 9.691, 7.749], [1.032, 0.646, 7.62], [7.943, 3.385, 10.14], [1.806, 3.371, 12.119], [0.933, 7.997, 11.2], [10.432, 10.447, 5.451], [4.257, 4.004, 6.364], [9.1, 1.866, 12.907], [8.077, 5.964, 10.239], [1.178, 9.598, 11.232], [10.338, 10.433, 11.596], [0.467, 5.274, 8.762], [3.141, 0.433, 13.257], [5.814, 7.323, 14.746], [2.329, 9.838, 12.354], [6.55, 6.152, 6.247], [5.825, 9.782, 22.519], [8.29, 8.363, 21.176], [3.275, 9.906, 22.632], [1.484, 4.494, 16.758], [1.574, 1.447, 16.98], [0.537, 1.241, 20.588], [2.98, 3.058, 17.35], [0.298, 9.933, 22.675], [10.126, 1.359, 22.322], [6.874, 4.562, 16.76], [0.561, 8.208, 20.571], [1.829, 6.244, 18.806], [9.893, 4.696, 22.189], [7.318, 9.716, 15.297], [4.392, 3.154, 18.833], [7.228, 6.138, 18.997], [1.762, 3.126, 18.952], [0.568, 4.772, 20.592], [3.386, 6.563, 22.56], [8.314, 4.511, 21.005], [5.568, 1.454, 18.556], [0.89, 3.022, 22.468], [8.759, 6.389, 22.65], [7.046, 9.967, 20.949], [9.99, 10.147, 14.18], [6.709, 10.15, 18.91], [5.696, 4.998, 20.55], [5.179, 8.458, 18.432], [5.854, 1.307, 20.713], [8.018, 10.064, 17.287], [4.529, 8.245, 22.07], [2.219, 3.018, 20.943], [8.344, 6.729, 17.388], [3.042, 8.272, 20.656], [1.931, 9.969, 21.026], [9.366, 4.817, 17.166], [4.581, 1.059, 22.323], [0.34, 4.689, 18.567], [4.729, 9.381, 16.502], [9.952, 8.038, 22.227], [0.699, 6.449, 22.531], [5.748, 8.234, 20.393], [3.12, 4.81, 20.715], [6.98, 1.373, 16.995], [6.107, 1.749, 23.331], [5.693, 4.792, 18.454], [4.611, 6.543, 18.172], [8.977, 2.969, 23.031], [7.255, 6.337, 21.132], [0.692, 8.065, 18.188], [8.365, 0.879, 21.601], [9.213, 0.115, 18.954], [4.649, 4.946, 22.224], [8.159, 3.037, 17.253], [2.835, 8.254, 17.687], [0.918, 6.913, 16.413], [4.209, 10.262, 18.895], [3.806, 3.023, 22.393], [2.074, 1.1, 14.279], [9.448, 8.575, 17.204], [4.116, 4.606, 16.659], [5.878, 6.775, 22.506], [3.059, 1.154, 20.801], [2.013, 6.473, 20.962], [10.346, 5.3, 15.393], [8.926, 6.646, 15.332], [6.338, 4.302, 23.01], [1.399, 10.066, 18.815], [2.951, 10.298, 17.314], [4.164, 1.466, 16.944], [2.9, 6.283, 16.948], [7.167, 2.816, 22.091], [6.914, 8.202, 17.386], [4.442, 6.481, 13.916], [5.658, 9.181, 14.998], [0.632, 0.573, 15.465], [5.641, 2.168, 12.723], [5.939, 3.948, 15.211], [6.964, 3.057, 18.852], [9.197, 3.597, 14.892], [3.749, 4.72, 13.57], [8.851, 4.409, 12.354], [3.166, 7.096, 14.983], [1.525, 8.026, 15.001], [10.56, 1.14, 18.569], [1.382, 9.587, 16.016], [9.741, 2.842, 18.59], [8.801, 8.491, 14.823], [9.627, 0.972, 16.62], [9.855, 6.612, 18.774]]}, "run_times": ["melt and quench of 2 cells with the learned potential PET-MAD, 64 runs (162 atoms): 2,114 to 5,623 s each on 4 vCPUs (AMD EPYC, Intel Xeon).", "r²SCAN relaxation, 128 runs (162 atoms): 72 to 1,006 s each on 16 vCPUs (AMD EPYC, Intel Xeon).", "HSE06 single point, 4 runs (162 atoms): 407 to 1,090 s each on 16 vCPUs (AMD EPYC, Intel Xeon)."]}